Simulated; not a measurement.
{"title": "Selective deposition: binding and first reactions of Hf(OiPr)₄ [tetraisopropoxohafnium] on bare Co(0001)", "notation": "A star marks what is bound to the surface. OiPr is isopropoxo.", "series": [{"series": "Selective deposition: Hf(OiPr)₄ [tetraisopropoxohafnium] on each surface", "what_changes": "the surface"}, {"series": "Selective deposition: each precursor on bare Co(0001)", "what_changes": "the precursor"}], "method": {"slab": "The slab was cut from the bulk crystal, with 4 atomic layers. The lowest 2 are held at the bulk's places. Its pattern was then repeated in a wider cell. For this record DFT relaxed all but the 56 held atoms of the slab's 112 (Co₁₁₂), in a periodic cell of 13.03 by 13.03 Å at 120° (1.47 nm²) that is 27.5 Å high.", "dft": "Plane-wave PAW DFT in our DFT code, with a cutoff of 540 eV (around which the plane waves fade out), a 3×3 mesh of k-points shifted from Γ by 0.5 and 0.5 of a step, Gaussian smearing of 0.2 eV and a dipole correction. Each gas is one molecule in a box, at the same cutoff. Structures were converged on r²SCAN+rVV10's own forces, to 0.03 eV/Å unless a doubt says otherwise, by our optimiser, in which a learned potential only chooses the next point. Each energy is then a single point with a search for lower electronic states, magnetic ones included. That search keeps the slab's magnetic order.", "search_for_poses": "Poses of the whole molecule were proposed by the learned potential PET-MAD-S 1.6.0, the learned potential PET-OMat-S 1.0.0 and another learned potential, from 320 starts and by brief heating. DFT relaxed 6 of the lowest. The bound state is the lowest that stayed whole, of those and of the reactions' own starts, and a lower one may exist.", "search_for_reactions": "The sorts of reaction were chosen by rule, from the molecule's groups and the face's sites. Each was searched with the potential PET-MAD (PET-MAD-S 1.6, learned from r²SCAN without spin), with D3(BJ) added, from many docked starts at a few sites of each kind and from the lowest poses, by climbing from half-made bonds and by driving them. DFT followed the likeliest paths of the likeliest sorts, going by their tops and by how firmly their products are held. A product is its own path's, and a lower one may lie at another site. A saddle has a negative curvature in DFT, and was followed down on both sides. No barrier was searched for between the gas, the bound state and a path's own start. A lower path, or another reaction altogether, may exist.", "warnings": "The optimiser's points go through the program's interface for dynamics, which can warn of a trajectory's energy whenever the search jumps to an unrelated structure. A real change of electronic state at a given structure shows against its single point, and is then listed as a doubt.", "states": "All of these are r²SCAN+rVV10's, unless a key names another method. An atom's number is its place in the cell, and a bonded neighbour is any atom within about 1.3 times the sum of the covalent radii, which at a saddle can be a mere contact. Energies count from the surface before the step, with any arriving gas far away. An imaginary wavenumber is from DFT's curvature along a direction that the optimiser's model gave, so its size is a lower limit. Atoms' moments are Hirshfeld's. Where a molecule has no bound empty level, its LUMO is a state of its box. A d band's centre is taken from 10 eV below the Fermi level to 5 eV above. The dipole is the whole cell's, and is positive where its positive end is on top. Positions are those of the molecule and the atoms that hold it, with the vacuum along +z."}, "known_errors": ["This method's transition states missed our check against measurements: r²SCAN+rVV10 put 18 of 19, mostly of small molecules on silicon and metals, lower against the gas than experiments do, and was off by 0.38 eV on average (76% of their mean size, or 3.7 decades in a rate at 250 °C), and rev-vdW-DF2 by 0.30 eV (59%). A second check judged r²SCAN+rVV10's mean errors by pass marks that we fixed beforehand. Its measurements are mostly of small molecules, and its desorptions mostly of weakly bound ones, near 200 K. The 55 free-energy barriers to desorption from metals were 22% off, mostly too high, which passes, but is no better than guessing one value for all (rev-vdW-DF2 was 30% off, mostly too low, and misses). Without Au and Ag r²SCAN+rVV10's error is 32%, which would miss. The 31 on bare oxides and graphite were 18% off, which passes (rev-vdW-DF2 was 29% off, and misses). The 20 prefactors of desorption were 1.5 decades off, mostly too high, which only just passes, but is no better than guessing one value for all. The 16 free-energy barriers to a first reaction on metals were 26% off, mostly too low, which misses (rev-vdW-DF2 was 26% off, mostly too low, and misses). The 14 free-energy barriers to a layer's decomposition on metals were 51% off, mostly too high, which misses, and is no better than guessing one value for all (rev-vdW-DF2 was 50% off, and misses). The worst was four times too high, in a perfect layer that left its fragments no free site, and 3 more layers gave no value. The 10 chances that a precursor reacts at a collision were 4.2 decades off, too high in 8, which misses, and is no better than guessing one value for all (rev-vdW-DF2 was 4.0 decades off, too high in 8, and misses). About half of those references are our estimates from the dose that saturates a face, whereas the calculation is for its best site. The 12 chances that H₂ or CH₄ reacts at a collision with a metal were 1.6 decades off, too high in 12, which passes (rev-vdW-DF2 was 1.0 decades off, too high in 10, and passes). The 43 full layers' densities were 27% off, which misses. On metals the outcome was right for 42 of 43 molecules that react on heating, and 18 of 27 that leave whole, which misses. Another 5 of its slowest cases hadn't ended. No rate was checked for a precursor of Mo, Ru or Hf, on a native oxide, or for any precursor on a layer.", "In r²SCAN+rVV10, 39 bound states moved by 0.02 eV on average (1% of the binding), and by 0.2 eV at most. The tops of 34 fastest reactions moved by 0.11 eV (11% of the barrier): four were lower by 0.1 to 0.5 eV, and three were higher, the worst by 0.8 and 1.2 eV. Once a slower reaction's top fell by 0.5 eV, which made it the fastest. Both searches share their potentials and their rules for sites, so they can miss the same path.", "Four cases with cobalt's spin, three of them on its oxide, were repeated in VASP as r²SCAN+rVV10 single points. Of their 14 energies, 12 agree within 0.03 eV (by 1% of their mean size, on average). The other two are 0.4 and 1.1 eV higher in VASP (32% and 24%), which kept another spin in the first, and probably another electronic state in the second. Two repeats on the metal didn't finish.", "Outside the rates, energies are electronic ones, extrapolated to no smearing, with no zero-point, thermal or entropy terms and no spin–orbit coupling. They hold for this slab and coverage, and the slab's size wasn't varied for this case.", "The face is one ideal slab, without steps, defects or impurities other than any that its description names, and it carries one such molecule in each cell.", "These are calculated steps on ideal slabs, and no forecast of whether or where a film grows, even where the methods agree. A rule that we built on such steps called 22 of 50 published cases of selective deposition rightly (44%), where always saying “no selectivity” gets 25."], "binding": {"value": {"quantity": "adsorption energy, which is negative where it binds. With its sign turned it's the barrier to desorption, if none lies in the way of adsorption", "eV": {"r²SCAN+rVV10": -2.63, "optB88-vdW": -2.24, "rev-vdW-DF2": -1.96, "RPBE": 1.14}}, "relaxed_poses_above_the_lowest_in_r²SCAN+rVV10_eV": "0.00, 0.09, 0.09, 0.19, 0.21, 0.43. These are the relaxations' own energies, before any search for a lower magnetic state.", "held_by": "3 bonds between its Hf and the face's Co and 4 bonds between its O and the face's Co", "shortest_distances_Å": {"its Hf to the face's Co": 2.56, "its O to the face's Co": 2.1}, "its_most_stretched_bond": "Hf–O, by 14%", "states": {"the surface alone": {"bonded_neighbours_Å": {"Co97": "9 Co at 2.39 to 2.46", "Co98": "9 Co at 2.39 to 2.46"}, "bader_charges_e": {"Co97": -0.02, "Co98": -0.02}, "moments_muB": {"cell": 200.28, "Co97": 1.8, "Co98": 1.8}, "work_function_eV": 5.1, "d_band_centres_from_the_fermi_level_eV": {"Co97": -1.72, "Co98": -1.72}, "cell's_moment_by_method_muB": {"r²SCAN+rVV10": 200.3, "rev-vdW-DF2": 186.0, "optB88-vdW": 185.2, "RPBE": 188.1}, "dipole_e_Å": 0.04}, "the free molecule": {"bonded_neighbours_Å": {"Hf113": "O128 1.92, O139 1.92, O150 1.92, O117 1.92", "O150": "C148 1.40, Hf113 1.92"}, "bader_charges_e": {"Hf113": 2.64, "O150": -1.27}, "homo_lumo_gap_eV": {"r²SCAN+rVV10": 5.94}}, "the bound molecule": {"bonded_neighbours_Å": {"Co97": "9 Co at 2.29 to 2.50, Hf113 2.56", "Co98": "O150 2.10, 9 Co at 2.43 to 2.55, Hf113 3.26", "Hf113": "O117 1.91, O139 1.91, O128 2.15, O150 2.19, Co97 2.56, Co98 3.26, Co93 3.26", "O150": "C148 1.45, Co98 2.10, Co93 2.11, Hf113 2.19"}, "bader_charges_e": {"Co97": -0.4, "Co98": 0.16, "Hf113": 2.47, "O150": -1.21, "sum over the atoms from the gas": -0.18}, "moments_muB": {"cell": 200.47, "Co97": 1.52, "Co98": 1.83, "Hf113": -0.13, "O150": 0.06}, "work_function_eV": 3.84, "dipole_e_Å": 1.07}}, "vibrations": {"method": "r²SCAN+rVV10, harmonic, with imaginary wavenumbers written as negative", "moving_atoms": "C12H28HfO4", "zero_point_energy_less_the_reactants_eV": -0.01, "wavenumbers_per_cm": [3109, 3106, 3106, 3104, 3101, 3100, 3100, 3096, 3093, 3092, 3085, 3084, 3083, 3083, 3073, 3071, 3017, 3017, 3007, 3007, 3005, 3004, 2993, 2990, 2977, 2976, 2765, 2729, 1494, 1491, 1491, 1489, 1480, 1479, 1473, 1473, 1471, 1466, 1465, 1462, 1461, 1459, 1458, 1456, 1398, 1395, 1394, 1394, 1386, 1381, 1377, 1376, 1375, 1372, 1367, 1365, 1350, 1349, 1308, 1296, 1189, 1186, 1177, 1176, 1159, 1154, 1146, 1144, 1144, 1139, 1111, 1111, 1036, 1020, 938, 937, 933, 933, 925, 920, 918, 917, 916, 912, 865, 862, 821, 815, 556, 555, 528, 523, 465, 455, 443, 435, 424, 423, 402, 398, 371, 334, 286, 277, 272, 266, 261, 259, 254, 243, 230, 229, 211, 188, 185, 166, 165, 149, 146, 127, 123, 113, 107, 90, 88, 78, 77, 67, 59, 52, 43, 42, 33, 32, 27]}, "positions_Å": "Co85 -4.18 8.34 12.14; Co88 -1.88 9.14 12.14; Co93 -5.57 12.33 12.17; Co97 -3.74 10.78 11.80; Co98 -3.25 13.14 12.17; Hf113 -3.73 10.77 14.36; C114 -7.14 8.84 15.69; C115 -6.47 10.14 16.11; C116 -6.22 10.19 17.61; O117 -5.24 10.30 15.43; H118 -8.15 8.79 16.12; H119 -6.57 7.97 16.02; H120 -7.24 8.80 14.60; H121 -7.12 10.97 15.82; H122 -5.57 9.37 17.91; H123 -7.16 10.11 18.16; H124 -5.73 11.13 17.89; C125 -1.44 8.03 15.57; C126 -2.66 7.67 14.75; C127 -3.84 7.21 15.57; O128 -3.04 8.78 13.90; H129 -1.68 8.83 16.27; H130 -0.63 8.36 14.91; H131 -1.10 7.15 16.13; H132 -2.38 6.84 14.07; H133 -4.69 6.97 14.92; H134 -4.15 7.98 16.28; H135 -3.57 6.30 16.13; C136 -1.38 11.90 17.58; C137 -1.16 11.96 16.08; C138 0.16 11.33 15.67; O139 -2.24 11.33 15.42; H140 -1.39 10.86 17.91; H141 -2.33 12.36 17.86; H142 -0.57 12.42 18.11; H143 -1.15 13.01 15.75; H144 0.24 10.31 16.03; H145 0.25 11.32 14.57; H146 0.99 11.92 16.06; C147 -3.63 14.40 15.52; C148 -4.81 13.92 14.71; C149 -6.02 13.57 15.54; O150 -4.42 12.79 13.88; H151 -2.78 14.61 14.87; H152 -3.34 13.66 16.26; H153 -3.90 15.33 16.04; H154 -5.10 14.74 14.02; H155 -6.83 13.20 14.90; H156 -6.37 14.46 16.07; H157 -5.77 12.81 16.28"}, "reactions": [{"sort": "scission of one of its C–H bonds", "equation": "Hf(OiPr)₄ → C₁₂H₂₇HfO₄* + H*, by C–H scission", "reacting_bonds": {"where_the_path's_search_began": "at a C bonded to two C, one H and one O, over one Co atom", "bonds_to_break": ["C148–H154"], "pairs_that_the_search_drew_together": ["H154–Co110", "C148–Co110"]}, "outcome": "One saddle was found on the path.", "values": [{"quantity": "barrier, from the bound molecule to the highest saddle", "eV": {"r²SCAN+rVV10": 0.89, "optB88-vdW": 0.84, "rev-vdW-DF2": 0.79, "RPBE": 1.0}, "agreement": "The slab's 3 methods with dispersion span 0.10 eV, or 11% of r²SCAN+rVV10's value."}, {"quantity": "energy of the highest saddle, from the reactants apart", "eV": {"r²SCAN+rVV10": -1.74, "optB88-vdW": -1.41, "rev-vdW-DF2": -1.16, "RPBE": 2.13}}, {"quantity": "reaction energy with all the products on the surface, from the reactants apart", "eV": {"r²SCAN+rVV10": -2.15, "optB88-vdW": -1.8, "rev-vdW-DF2": -1.56, "RPBE": 1.54}}], "states": [{"state": "the path's start", "is": "a minimum", "energy_eV": -2.44, "lengths_Å": {"C148–H154": 1.12, "H154–Co110": 2.07, "C148–Co110": 3.02}, "bonded_neighbours_Å": {"Co110": "9 Co at 2.38 to 2.50", "C148": "H154 1.12, O150 1.42, C147 1.51, C149 1.52", "H154": "C148 1.12"}, "bader_charges_e": {"Co110": 0.0, "C148": 0.56, "H154": -0.06, "sum over the atoms from the gas": -0.26}, "moments_muB": {"cell": 200.17, "Co110": 1.79, "C148": 0.0, "H154": -0.01}, "work_function_eV": 3.85, "dipole_e_Å": 1.06, "other_bonds_since_the_reactants": "Co85–Hf113, Co85–O128, Co92–Hf113, Co101–Hf113, Co101–O150, Co105–Hf113 and Co105–O117 formed"}, {"state": "the saddle", "is": "a saddle", "energy_eV": -1.74, "lengths_Å": {"C148–H154": 1.59, "H154–Co110": 1.87, "C148–Co110": 3.12}, "imaginary_wavenumber_per_cm": 717, "bonded_neighbours_Å": {"Co110": "9 Co at 2.41 to 2.48", "C148": "O150 1.30, C147 1.51, C149 1.51", "H154": "Co112 1.84"}, "bader_charges_e": {"Co110": 0.05, "C148": 0.78, "H154": -0.27, "sum over the atoms from the gas": -0.24}, "moments_muB": {"cell": 200.4, "Co110": 1.78, "C148": 0.08, "H154": 0.01}, "work_function_eV": 3.77, "dipole_e_Å": 1.13, "other_bonds_since_the_reactants": "Co85–Hf113, Co85–O128, Co92–Hf113, Co105–Hf113, Co105–O117 and Co112–H154 formed"}, {"state": "the path's end", "is": "a minimum", "energy_eV": -2.15, "lengths_Å": {"C148–H154": 2.72, "H154–Co110": 1.75, "C148–Co110": 3.67}, "bonded_neighbours_Å": {"Co110": "H154 1.75, 9 Co at 2.40 to 2.48", "C148": "O150 1.24, C149 1.48, C147 1.49", "H154": "Co111 1.73, Co110 1.75, Co112 1.75"}, "bader_charges_e": {"Co110": 0.05, "C148": 0.96, "H154": -0.38, "sum over the atoms from the gas": -0.07}, "moments_muB": {"cell": 200.15, "Co110": 1.75, "C148": -0.01, "H154": 0.0}, "work_function_eV": 3.46, "dipole_e_Å": 1.38, "other_bonds_since_the_reactants": "Co85–Hf113, Co85–O128, Co92–Hf113, Co105–Hf113, Co105–O117, Co111–H154 and Co112–H154 formed"}], "positions_Å": {"the saddle": "Co85 8.85 8.34 12.16; Co92 6.98 10.02 11.87; Co105 6.48 7.51 12.17; Co110 2.79 10.75 12.02; Co112 5.14 11.55 12.05; Hf113 7.03 9.51 14.33; C114 5.87 5.40 15.15; C115 5.34 6.81 15.01; C116 5.05 7.42 16.37; O117 6.28 7.62 14.31; H118 5.09 4.73 15.54; H119 6.73 5.36 15.83; H120 6.20 4.99 14.19; H121 4.41 6.79 14.42; H122 5.97 7.48 16.96; H123 4.34 6.79 16.92; H124 4.62 8.41 16.27; C125 10.98 9.05 15.23; C126 9.89 8.03 14.99; C127 9.25 7.55 16.27; O128 8.89 8.58 14.13; H129 11.45 9.36 14.28; H130 11.78 8.64 15.86; H131 10.57 9.94 15.70; H132 10.32 7.16 14.46; H133 8.48 6.81 16.05; H134 8.79 8.38 16.81; H135 9.99 7.09 16.93; C136 8.68 11.30 17.77; C137 8.05 11.82 16.49; C138 8.97 12.75 15.72; O139 7.66 10.75 15.67; H140 9.60 10.76 17.55; H141 8.00 10.62 18.28; H142 8.92 12.13 18.44; H143 7.14 12.39 16.76; H144 9.88 12.23 15.42; H145 8.49 13.12 14.81; H146 9.25 13.62 16.33; C147 4.70 12.44 15.32; C148 4.18 11.12 14.79; C149 2.80 10.72 15.24; O150 5.03 10.15 14.65; H151 5.65 12.70 14.87; H152 4.84 12.32 16.40; H153 3.98 13.24 15.15; H154 3.82 11.62 13.32; H155 2.47 9.83 14.72; H156 2.08 11.52 15.09; H157 2.86 10.50 16.31", "the path's end": "Co85 8.88 8.34 12.13; Co92 6.97 10.00 11.93; Co105 6.48 7.48 12.17; Co110 2.78 10.75 12.01; Co111 3.26 13.18 12.03; Co112 5.13 11.56 12.03; Hf113 7.18 9.34 14.36; C114 5.83 5.25 15.11; C115 5.52 6.73 15.19; C116 5.58 7.19 16.64; O117 6.44 7.47 14.39; H118 5.14 4.67 15.74; H119 6.86 5.04 15.41; H120 5.69 4.86 14.09; H121 4.51 6.91 14.79; H122 6.57 6.97 17.06; H123 4.83 6.67 17.23; H124 5.40 8.27 16.72; C125 11.12 8.89 15.32; C126 10.05 7.89 14.94; C127 9.42 7.21 16.14; O128 9.03 8.53 14.16; H129 11.52 9.39 14.43; H130 11.94 8.39 15.83; H131 10.70 9.66 15.98; H132 10.50 7.12 14.30; H133 8.67 6.49 15.82; H134 8.94 7.95 16.79; H135 10.19 6.69 16.72; C136 8.67 11.09 17.87; C137 8.10 11.63 16.57; C138 9.11 12.44 15.78; O139 7.60 10.57 15.79; H140 9.54 10.46 17.67; H141 7.92 10.49 18.39; H142 8.98 11.90 18.52; H143 7.25 12.29 16.82; H144 9.96 11.82 15.49; H145 8.66 12.83 14.86; H146 9.48 13.29 16.37; C147 4.65 11.99 15.69; C148 4.24 10.59 15.38; C149 2.83 10.19 15.63; O150 5.02 9.77 14.90; H151 5.57 12.25 15.17; H152 4.81 12.06 16.77; H153 3.86 12.69 15.42; H154 3.71 11.83 13.02; H155 2.73 9.11 15.70; H156 2.25 10.53 14.76; H157 2.42 10.70 16.50"}}, {"sort": "scission of its Hf–OiPr bond", "equation": "Hf(OiPr)₄ → Hf(OiPr)₃* + OiPr*", "reacting_bonds": {"where_the_path's_search_began": "with the molecule's Hf brought to a Co atom bonded to nine Co, and its O to a Co atom bonded to nine Co", "bonds_to_break": ["Hf113–O128"], "pairs_that_the_search_drew_together": ["Hf113–Co92", "O128–Co93"]}, "outcome": "One saddle was found on the path. The product has a lower form, which a learned potential found and DFT relaxed, and the way to it wasn't calculated. The reaction energy is that form's.", "values": [{"quantity": "barrier, from the bound molecule to the highest saddle", "eV": {"r²SCAN+rVV10": 0.42, "optB88-vdW": 0.51, "rev-vdW-DF2": 0.48, "RPBE": 0.59}, "agreement": "The slab's 3 methods with dispersion span 0.09 eV, or 21% of r²SCAN+rVV10's value."}, {"quantity": "energy of the highest saddle, from the reactants apart", "eV": {"r²SCAN+rVV10": -2.21, "optB88-vdW": -1.73, "rev-vdW-DF2": -1.47, "RPBE": 1.73}}, {"quantity": "reaction energy with all the products on the surface, from the reactants apart", "eV": {"r²SCAN+rVV10": -2.78, "optB88-vdW": -2.44, "rev-vdW-DF2": -2.17, "RPBE": 0.78}}], "states": [{"state": "the saddle", "is": "a saddle", "energy_eV": -2.21, "lengths_Å": {"Hf113–O128": 3.12, "Hf113–Co92": 2.48, "O128–Co93": 2.01}, "imaginary_wavenumber_per_cm": 74, "bonded_neighbours_Å": {"Co92": "9 Co at 2.31 to 2.56, Hf113 2.48", "Co93": "O128 2.01, 9 Co at 2.43 to 2.54", "Hf113": "O139 1.92, O150 1.96, O117 2.00, Co92 2.48, Co85 2.93, Co97 2.96", "O128": "C126 1.45, Co93 2.01, Co112 2.02, Co89 2.22"}, "bader_charges_e": {"Co92": -0.46, "Co93": 0.21, "Hf113": 2.33, "O128": -1.17, "sum over the atoms from the gas": -0.3}, "moments_muB": {"cell": 200.28, "Co92": 1.46, "Co93": 1.87, "Hf113": -0.19, "O128": 0.11}, "work_function_eV": 3.66, "dipole_e_Å": 1.22, "other_bonds_since_the_reactants": "Co85–Hf113, Co85–O150, Co89–O128, Co97–Hf113 and Co112–O128 formed"}, {"state": "the settled product", "bonded_neighbours_Å": {"Co92": "9 Co at 2.39 to 2.50", "Co93": "O128 1.98, 9 Co at 2.42 to 2.57", "Hf113": "O117 1.91, O139 1.92, O150 1.98, Co105 2.55, Co104 2.94, Co100 3.19", "O128": "C126 1.44, Co89 1.98, Co112 1.98, Co93 1.98"}, "bader_charges_e": {"Co92": 0.0, "Co93": 0.19, "Hf113": 2.36, "O128": -1.16}, "moments_muB": {"cell": 200.36, "Co92": 1.83, "Co93": 1.84, "Hf113": -0.15, "O128": 0.11}, "work_function_eV": 3.88, "dipole_e_Å": 1.04}]}], "rates": {"about": "Rates are by transition-state theory, from each named method's energies on r²SCAN+rVV10's structures, with a value for each temperature. The spread is the range of the methods' logarithms. rev-vdW-DF2 and optB88-vdW are close kin, so their agreement shows little. Gases are ideal, with their translation, rigid rotation, symmetry number and spin. Calculated vibrations are r²SCAN+rVV10's harmonic ones, of the whole molecule and of the surface's light atoms that it engages. A small imaginary one counts as real, and any under 50 cm⁻¹ is raised to that. Estimated vibrations come from a rule of ours, which turns a gas's rigid motions into soft vibrations and is fitted to calculated ones, so their prefactors are only typical ones. On 919 calculated states, most of them outside that fit, it misses the free energy's thermal part by 12% on average (about 13-fold in a rate at 280 °C), and by far more with bulky ligands, so it's shifted to match a like calculated state where there is one. Every site is taken to cover 0.2 nm², to match the calculated one, to ignore its neighbours and to trap each molecule that strikes it while it's empty. Desorption follows from that by detailed balance. “At once” marks a constant over kT/h, about 10¹³ s⁻¹, where this theory fails and no spread is given. A reaction's rate is how fast an unreacted site is converted for good, if that were its only reaction. A product can fall back until its by-product leaves, or until a further step uses it up, which is assumed to take a second. Only the time that a site spends unreacted is counted, so a rate can exceed that step's. An H atom that splits off an arriving molecule on a metal is assumed not to return. The rate includes the wait for a molecule, so it can't exceed the collisions, and methods that all reach that limit may still differ on the barrier. Tunnelling, other conformers and a weakly bound molecule's free gliding are left out, so the spread isn't the whole error. These are single steps on an ideal face, and not rates of growth.", "celsius": [150, 250, 350, 450], "gas_pressure_Pa": 10, "log10_collisions_with_a_site_per_second": [4.1, 4.1, 4.0, 4.0], "the_whole_molecule": {"vibrations": "calculated", "entropy_of_adsorption_J_per_mol_K_at_250_C_and_1_bar": -266, "desorption": {"log10_prefactor_per_second_at_250_C": 21.7, "arrhenius_activation_energy_eV_at_250_C": {"r²SCAN+rVV10": 2.59, "rev-vdW-DF2": 1.92, "optB88-vdW": 2.2}, "log10_rate_constant_per_second": {"r²SCAN+rVV10": [-9.1, -3.2, 0.8, 3.6], "rev-vdW-DF2": [-1.1, 3.3, 6.2, 8.3], "optB88-vdW": [-4.5, 0.5, 3.9, 6.3], "spread": [8.0, 6.5, 5.4, 4.7]}}, "log10_share_of_sites_taken_if_it_did_not_react": {"r²SCAN+rVV10": [0.0, 0.0, 0.0, -0.2], "rev-vdW-DF2": [0.0, -0.1, -2.2, -4.3], "optB88-vdW": [0.0, 0.0, -0.3, -2.3], "spread": [0.0, 0.1, 2.2, 4.1]}}, "reactions": [{"equation": "Hf(OiPr)₄ → C₁₂H₂₇HfO₄* + H*, by C–H scission", "note": "By r²SCAN+rVV10 at 150 °C its H could return within a second, so its rate holds only if that H is carried off.", "vibrations": "calculated and estimated", "over_its_transition_state_from_the_bound_molecule": {"log10_prefactor_per_second_at_250_C": 13.3, "arrhenius_activation_energy_eV_at_250_C": {"r²SCAN+rVV10": 0.82, "rev-vdW-DF2": 0.72, "optB88-vdW": 0.77}, "log10_rate_constant_per_second": {"r²SCAN+rVV10": [3.5, 5.4, 6.7, 7.6], "rev-vdW-DF2": [4.7, 6.3, 7.4, 8.2], "optB88-vdW": [4.1, 5.9, 7.1, 7.9], "spread": [1.2, 0.9, 0.7, 0.6]}}, "log10_reverse_rate_constant_per_second": {"r²SCAN+rVV10": [7.1, 7.9, 8.5, 9.0], "rev-vdW-DF2": [7.3, 8.1, 8.7, 9.1], "optB88-vdW": [7.2, 8.1, 8.7, 9.1], "spread": [0.2, 0.2, 0.2, 0.1]}, "log10_chance_that_a_colliding_molecule_reacts_before_it_leaves": {"r²SCAN+rVV10": [0.0, 0.0, 0.0, 0.0], "rev-vdW-DF2": [0.0, 0.0, 0.0, -0.3], "optB88-vdW": [0.0, 0.0, 0.0, 0.0], "spread": [0.0, 0.0, 0.0, 0.3]}, "log10_rate_per_site_per_second_if_it_were_the_only_reaction": {"r²SCAN+rVV10": [3.4, 4.0, 4.0, 4.0], "rev-vdW-DF2": [4.0, 4.1, 4.0, 3.6], "optB88-vdW": [3.8, 4.0, 4.0, 4.0], "spread": [0.6, 0.1, 0.0, 0.4]}}, {"equation": "Hf(OiPr)₄ → Hf(OiPr)₃* + OiPr*", "note": "By r²SCAN+rVV10 at 150 °C its product mostly falls back, so its rate rests on the assumed further step, and would be higher if that is quicker, as when its parts move apart on the metal or one of them desorbs.", "vibrations": "calculated", "over_its_transition_state_from_the_bound_molecule": {"log10_prefactor_per_second_at_250_C": 13.3, "log10_rate_constant_per_second": {"r²SCAN+rVV10": [8.5, 9.4, 10.0, 10.5], "rev-vdW-DF2": [7.7, 8.7, 9.5, 10.0], "optB88-vdW": [7.4, 8.5, 9.3, 9.8], "spread": [1.1, 0.9, 0.7, 0.7]}}, "log10_rate_per_site_per_second_if_it_were_the_only_reaction": {"r²SCAN+rVV10": [3.4, 3.0, 2.8, 2.5], "rev-vdW-DF2": [3.8, 3.5, 1.1, -1.3], "optB88-vdW": [3.8, 3.4, 2.9, 0.6], "spread": [0.4, 0.5, 1.8, 3.8]}}]}, "run_times": ["placing of the adsorbate's starts, by geometry alone: 16 s on 4 vCPUs (Intel Xeon).", "relaxations with a learned potential, and not DFT, 2 runs (157 atoms): 3 to 34 s each on one shared H100.", "anneals by molecular dynamics, and relaxations with a learned potential, and not DFT, 3 runs (157 atoms): 42 to 63 s each on one shared H100.", "search for poses with the learned potential PET-MAD-S 1.6.0 and D3 (157 atoms): 2,251 s on 16 vCPUs (Intel Xeon).", "search for poses with the learned potential PET-OMat-S 1.0.0 and D3 (157 atoms): 1,828 s on 16 vCPUs (Intel Xeon).", "r²SCAN+rVV10 relaxation in our DFT code, with the learned potential PET-OMat choosing the steps (112 atoms): 863 s on 60 vCPUs (Intel Xeon).", "r²SCAN+rVV10 single point in our DFT code, with a search for lower electronic states, 10 runs (112 to 157 atoms): 657 to 1,863 s each on 60 vCPUs (Intel Xeon).", "r²SCAN+rVV10 relaxation of a molecule in our DFT code, with the learned potential PET-MAD choosing the steps (45 atoms): 133 s on 16 vCPUs (AMD EPYC).", "r²SCAN+rVV10 single point of a molecule in our DFT code, with a search for lower electronic states (45 atoms): 87 s on 16 vCPUs (AMD EPYC).", "r²SCAN+rVV10 relaxation in our DFT code, with the learned potential PET-MAD choosing the steps, 8 runs (157 atoms): 1,070 to 6,017 s each on 60 vCPUs (AMD EPYC, Intel Xeon).", "search for the step's paths with the learned potential PET-MAD and D3(BJ), 2 runs (157 atoms): 4,362 to 4,638 s each on 32 vCPUs (Intel Xeon).", "r²SCAN+rVV10 search for saddles and their ends in our DFT code, with the learned potential PET-MAD choosing the steps, 2 runs (157 atoms): 20,954 to 28,288 s each on 60 vCPUs (Intel Xeon).", "rev-vdW-DF2 single point of a molecule in our DFT code, with a search for lower electronic states (45 atoms): 51 s on 16 vCPUs (AMD EPYC).", "optB88-vdW single point of a molecule in our DFT code, with a search for lower electronic states (45 atoms): 54 s on 16 vCPUs (AMD EPYC).", "RPBE single point of a molecule in our DFT code, with a search for lower electronic states (45 atoms): 47 s on 16 vCPUs (AMD EPYC).", "rev-vdW-DF2 single point in our DFT code, with a search for lower electronic states, 3 runs (112 to 157 atoms): 578 to 1,382 s each on 60 vCPUs (AMD EPYC, Intel Xeon).", "optB88-vdW single point in our DFT code, with a search for lower electronic states, 3 runs (112 to 157 atoms): 538 to 2,268 s each on 60 vCPUs (AMD EPYC, Intel Xeon).", "RPBE single point in our DFT code, with a search for lower electronic states, 3 runs (112 to 157 atoms): 493 to 804 s each on 60 vCPUs (Intel Xeon).", "rev-vdW-DF2 single points on 3 structures in our DFT code, with a search for lower electronic states, 2 runs (157 atoms): 872 to 1,628 s each on 60 vCPUs (AMD EPYC).", "optB88-vdW single points on 3 structures in our DFT code, with a search for lower electronic states, 2 runs (157 atoms): 984 to 2,444 s each on 60 vCPUs (AMD EPYC, Intel Xeon).", "RPBE single points on 3 structures in our DFT code, with a search for lower electronic states, 2 runs (157 atoms): 876 to 2,336 s each on 60 vCPUs (AMD EPYC, Intel Xeon).", "r²SCAN+rVV10 force constants by finite differences in our DFT code, 27 runs (157 atoms): 3,264 to 13,105 s each on 60 vCPUs (AMD EPYC, Intel Xeon).", "r²SCAN+rVV10 force constants by finite differences in our DFT code, 2 runs (45 atoms): 2,015 to 2,165 s each on 16 vCPUs (AMD EPYC)."]}